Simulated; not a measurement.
{"formula": "Sr2AuGe", "space_group": "P4/mmm", "property": "Mössbauer parameters", "of": {"nucleus": "197Au"}, "method": {"name": "r²SCAN", "program": "dft", "known_error": "Those of linear gold(I) were 11 to 38% too small, and those of square-planar gold(III) up to 1.9 mm/s off, most of all where the measured one is near zero."}, "notes": ["Spin–orbit coupling is left out, which can move the gradients at and beside Au. In our tests it moved some heavy elements' by next to nothing, and Bi's in Bi₂Se₃ by over half.", "The line was fitted to shifts from −1.47 to +2.45 mm/s, so one outside that range may be further off."], "structure": {"cell": {"a": 5.526, "c": 3.66}, "sites": [["Sr", "2e", 0, 0.5, 0.5], ["Au", "1a", 0, 0, 0], ["Ge", "1c", 0.5, 0.5, 0]], "relaxed_in": "r²SCAN", "starting_structure": "a calculated one from the Alexandria database"}, "values": {"sites": {"Au": {"isomer_shift_mm_per_s": null, "quadrupole_splitting_mm_per_s": 0.11, "Vzz_1e21_V_per_m2": 1.02, "asymmetry": 0, "Vzz_axis": "along c (towards a neighbouring Au)"}}}, "ground_state": {"method": "r²SCAN", "program": "dft", "energy_above_hull_meV_per_atom": 106, "magnetic_order": "none"}, "notes_on_the_results": {"notes": ["The parameters are for atoms at rest. Velocities are for the γ ray of 77.3 keV. The splitting has the sign of eQVzz, for the ground level's tabulated quadrupole moment Q of +547 mb (Stone, IAEA, INDC(NDS)-0833, 2021).", "At Au the isomer shift comes out as +6.92 mm/s.", "At Au, a coarser mesh of k-points changes the quadrupole splitting by 0.02 mm/s.", "By Löwdin's projections in the DFT code, Au's d orbitals hold 9.73 electrons, and dxy + dx²−y² − (dxz + dyz)/2 − dz² is +0.01, with z along the axis of Vzz. These counts move charge from anions to cations, so they compare only between sites with like neighbours, and to about 0.03 electron. A positive imbalance makes Vzz more positive, but uneven p orbitals, which aren't counted, often outweigh it.", "The isomer shift is against a source in Pt, from the density at the nucleus by a straight line that is fitted to the measured shifts of 12 sites. It misses those by nearly a fifth of their range, so the shift isn't given as a value."]}, "run_times": {"this_property": ["r²SCAN single point with electric field gradients (4 atoms, 9,000 k-points): 54 s on 4 vCPUs (Intel Xeon).", "r²SCAN single point with electric field gradients on a coarser k-mesh as a check (4 atoms, 3,564 k-points): 39 s on 4 vCPUs (Intel Xeon).", "r²SCAN single point (4 atoms, 1,944 k-points): 43 s on 4 vCPUs (Intel Xeon).", "Together these used 9.1 vCPU-minutes."]}}